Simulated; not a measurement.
{"formula": "AgMgGaTe3", "space_group": "Cm", "property": "lattice thermal conductivity", "of": {"temperature_K": 600}, "method": {"name": "the phonons' Boltzmann equation with three-phonon, four-phonon and isotope scattering, and wave-like tunnelling between branches, on forces from r²SCAN+rVV10", "program": "The DFT code, phono3py 4.13 and FourPhonon 1.3, with our own scripts for the force constants", "known_error": "In our tests near 300 K, some in PBEsol, crystals that were too anharmonic for this method or had imaginary modes came out at 0.3 to 4 times the measured value."}, "notes": ["The crystal is taken as perfectly ordered, and any mixing of its elements on one kind of site, as in a solid solution, would usually lower the conductivity, and greatly if their masses differ widely.", "An element's sites are numbered in the order in which the structure lists them.", "Wavevectors q are in the reciprocal axes of the conventional cell.", "The values leave out spin–orbit coupling.", "The remaining notes are on the crystal's structure and ground state.", "r²SCAN+rVV10 puts Cu's and Ag's filled d levels too high, so such a compound's gap is typically 0.6 to 1.1 eV too narrow, and can close."], "caution": "Some of these results are doubtful; see the notes after them.", "structure": {"cell": {"a": 14.784, "b": 4.408, "c": 6.409, "beta": 115.9}, "sites": [["Ag", "2a", 0, 0, 0], ["Mg", "2a", 0.328, 0, 0.3292], ["Ga", "2a", 0.6594, 0, 0.6423], ["Te", "2a", 0.1619, 0, 0.8896], ["Te", "2a", 0.4988, 0, 0.2574], ["Te", "2a", 0.8239, 0, 0.5852]], "relaxed_in": "r²SCAN+rVV10", "starting_structure": "a calculated one, made by putting other elements into a structure from the Materials Project or the Crystallography Open Database and relaxing it with the learned potential PET-OMat"}, "values": {"conductivity_W_per_m_K": null}, "ground_state": {"method": "r²SCAN+rVV10", "program": "dft", "energy_above_hull_meV_per_atom": 31, "magnetic_order": "none"}, "notes_on_the_results": {"notes": ["The conductivity isn't settled, since in displacements as large as thermal motion's at 600 K the cubic forces are 32.4% of the harmonic ones, and we trust force constants of the lattice at rest only up to 30%. Its phonons' widths are on average 6.9% of their frequencies. The fitted force constants give no imaginary phonon.", "The solution itself came to 0.85 W/(m K), as a mean over directions. That and the figures below may be far off, and count as no values. In our tests, crystals that were too anharmonic mostly came out at 0.4 to 0.9 times their measured conductivities, but CuI at 4 times. The force constants were fitted to the forces in 244 randomly displaced supercells, with Born charges found by perturbation theory with r²SCAN.", "By direction, the solution came to 0.73 W/(m K) along a, 1.07 along b and 0.74 along c.", "The heat capacity is 1.31 MJ/(m³ K). In displacements as large as classical thermal motion's, the cubic forces are 32% of the harmonic ones. The strongest bonds set that figure, which says little of a loosely held atom. Over all the modes, most of which carry little heat, the phonons' widths are on average 6.9% of their frequencies, and would be 3.6% without four-phonon scattering. Four-phonon collisions make 40% of the scattering of those that carry the heat.", "Half of the heat is carried by phonons below 23 cm⁻¹, and nine tenths below 77, in a spectrum that reaches 284. Half is carried by free paths of over 16 nm, in modes that hold 0.68% of the heat capacity. Half is carried by phonons that are faster than 1.7 km/s, and half by those that live longer than 9.0 ps. These medians follow whichever modes still carry the heat, so more scattering can raise them.", "By frequency, in steps of 20 cm⁻¹ from zero, the shares of the heat are 45, 23, 15, 8, 4 and 2%, with 3% above 120. By branch, counted from the lowest at each wavevector, the first 6 carry 21, 31, 12, 11, 5 and 6%, and the other 12 together 13%.", "These are the 8 modes with the largest shares of the heat on this mesh of 2,210 wavevectors, each with its number of equivalent wavevectors, its frequency, speed and lifetime, and their joint share: branch 2 at q = (0, 1/17, 0), ×2, 9 cm⁻¹, 2.0 km/s, 170 ps, 3.4%; branch 2 at q = (1/5, 0, 0), ×2, 11 cm⁻¹, 2.0 km/s, 120 ps, 2.5%; branch 3 at q = (1/5, 0, 0), ×2, 18 cm⁻¹, 3.5 km/s, 39 ps, 2.4%; branch 1 at q = (2/13, 0, −1/13), ×2, 7 cm⁻¹, 1.7 km/s, 170 ps, 2.3%; branch 2 at q = (2/13, 0, −1/13), ×2, 8 cm⁻¹, 1.8 km/s, 160 ps, 2.2%; branch 3 at q = (3/65, 0, 1/13), ×2, 19 cm⁻¹, 3.6 km/s, 29 ps, 1.9%; branch 2 at q = (3/65, 0, 1/13), ×2, 8 cm⁻¹, 1.7 km/s, 140 ps, 1.9%; branch 2 at q = (2/13, 1/17, −1/13), ×4, 12 cm⁻¹, 2.1 km/s, 50 ps, 1.8%. The modes nearest Γ also stand for the longer waves that the mesh misses, so their shares, and those of the lowest frequencies, depend on the mesh. The four-phonon rates are sampled at random, so the lifetime and share of a mode that is scattered mostly that way can be far off.", "It would be 72% higher without four-phonon scattering, the same with one isotope of each element, and 1% lower by relaxation times, which treat every collision as resisting the flow. Tunnelling between modes gives 12% of it, or 0.10 W/(m K), which is left out of the shares of the heat above. Our own correction for the longest sound waves, which phono3py's mesh samples poorly, gives 12% of the conductivity. In grains of 100 nm, whose walls scatter every phonon, it is 0.64 W/(m K), or 75% as much. Of the heat in those grains, tunnelling aside, half is carried below 34 cm⁻¹ and nine tenths below 88, and the lowest three branches carry 53%. With the bulk crystal's tunnelling, the conductivity within such a grain is 0.52 W/(m K) along a, 0.88 along b and 0.50 along c. Tunnelling isn't calculated again for the mean values without four-phonon scattering, with one isotope of each element and in grains, but is held at 0.10 W/(m K).", "By the fitted force constants, the lowest optical mode at Γ is 28 cm⁻¹, moving the atoms mostly along b, with 56% of its kinetic energy on Te (26% on Te3 and 23% on Te2) and 35% on Ag; and the lowest mode of the waves that double the cell, at the zone-boundary point q = (1, 0, 0), is 17 cm⁻¹, moving the atoms mostly along b, with 54% of its kinetic energy on Te (35% on Te2) and 40% on Ag. Under 40 cm⁻¹ the fit can be off by tens of cm⁻¹, and can hide a weak instability.", "At 600 K its phonons are strongly damped. Heat then also shifts their frequencies, which is left out, and can change the value by a third or more.", "A separate calculation of its harmonic spectrum, by frozen waves, found no imaginary mode at its own wavevectors."]}, "run_times": {"this_property": ["Drawing of randomly displaced supercells: 1 s on 4 vCPUs (Intel Xeon).", "r²SCAN+rVV10 single point, 174 runs: from 8 s (30 atoms, 2×2×2 k-mesh) to 22 s (30 atoms, 24 k-points) on 16 vCPUs (AMD EPYC), summing to 35 min.", "r²SCAN+rVV10 single point, 74 runs: from 16 s (18 atoms, 12 k-points) to 48 s (18 atoms, 18 k-points) on 4 vCPUs, summing to 34 min.", "r²SCAN DFPT permittivity and Born charges with their ground state (6 atoms, 192 k-points, further k-points of its own for the field's response): 47 s on 16 vCPUs (AMD EPYC).", "phono3py and FourPhonon, phonon Boltzmann transport with three-phonon scattering and randomly sampled four-phonon processes, after a fit of force constants to given forces (6 atoms, 2,210 three-phonon q-points): 6.2 min on 16 vCPUs (AMD EPYC).", "Together these used 13 vCPU-hours."]}}